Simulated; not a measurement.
{"formula": "SrVO3", "space_group": "P-1", "property": "band gap", "method": {"name": "HSE06, without phonons or spin–orbit coupling", "program": "dft", "known_error": "In our tests on seven magnetic oxides of Ti or V, HSE06's gap was 0.9 to 2.2 eV wider than the measured one."}, "notes": ["Whether the gap is direct is judged in the zone of the magnetic cell, which is twice as large as the crystal's primitive cell and folds its bands.", "Excitations within a partly filled d shell can absorb light far below this gap.", "The remaining notes are on the crystal's structure and ground state.", "r²SCAN+U can choose the wrong magnetic order, or give one to a crystal that really has none.", "A U can give moments to a compound with one d electron that really has none, as it does the metal SrVO₃, and VO₂, whose ions really pair."], "caution": "The crystal's structure or ground state is in some doubt; see the notes after the results.", "values": {"band_gap_eV": 3.26, "gap_type": "direct", "least_direct_gap_eV": 3.26, "sizes_of_the_largest_moments_within_atomic_spheres_μB": {"V": 0.69}}, "structure": {"cell": {"a": 5.158, "b": 5.398, "c": 5.732, "alpha": 112.85, "beta": 99.1, "gamma": 91.74}, "sites": [["Sr", "2i", 0.2283, 0.331, 0.1823], ["V", "2i", 0.2568, 0.9654, 0.5841], ["O", "2i", 0.0071, 0.7716, 0.2935], ["O", "2i", 0.2575, 0.8563, 0.8266], ["O", "2i", 0.4653, 0.2469, 0.5717]], "relaxed_in": "r²SCAN+U (U = 1 eV on V)", "starting_structure": "a calculated one from the Alexandria database"}, "ground_state": {"method": "r²SCAN+U", "program": "dft", "energy_above_hull_meV_per_atom": 80, "band_gap_eV": 1.69, "magnetic_order": "antiferromagnetic"}, "notes_on_the_results": {"notes": ["The remaining notes are on the crystal's structure and ground state.", "The crystal lies 80 meV per atom above another structure of this formula, one built by analogy with a form of CaVO₃, in space group Cmmm.", "Another structure of this formula, a measured one (COD 1512117) in space group Pm-3m, lies 68 meV per atom below the crystal.", "Against the structure on which the magnetic orders were first compared, the lowest one's relaxation strains the crystal by up to 1.4% and shifts atoms by up to 0.05 Å."]}, "run_times": {"this_property": ["HSE06 single point with band energies (20 atoms, 30 k-points, bands at 6 k-points, spin-polarised): 54 s on 16 vCPUs (AMD EPYC)."]}}